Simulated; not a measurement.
{"material": "amorphous SiO₂/largely crystalline HfO₂ with an oxide layer of 50% Be and 50% Mg, at 10.9×10¹⁴ cations/cm²", "family": "thinner and thicker dipole layers between amorphous silica and largely crystalline hafnia", "design": {"dopant": "Be", "codopant": "Mg", "share": 50, "cations": 12}, "added_cations_1e14_per_cm2": {"Be": 5.44, "Mg": 5.44}, "method": "Learned potentials made this structure. NEP89 quenched the two films, and PET-MAD relaxed them, and then, with every mass set to 25 u, melted the middle of the stack at 5000 K, held it at 3200 K for 4.5 ps, cooled it to 1400 K in 9 ps and then to 100 K, and relaxed it. r²SCAN at 500 eV (PAW, Γ point, dipole correction) then relaxed it for up to 12 steps, towards 0.12 eV/Å. Atoms tagged 0 stayed where the potentials put them, and those tagged 2 moved as one body. The undoped stacks' and crystalline oxides' values were calculated beforehand in the DFT code, with the same PAW files. A threshold shift is the vacuum step of a blank, which is the same stack with a layer of HfO₂, less this stack's. The blank's layer has as many cations as this one. What HSE06 adds to the blank is taken from a blank with eight. No cell was tested for whether bonds still join the silica to the hafnia.", "check_against_measurements": "At this dose the method failed its check. With La, Al and Y, mean shifts from the blank were 0.37 V off, where predicting no shift gives 0.29, though the three came out in the measured order. From the stack with no layer, which wasn't the check's zero, they were 0.20 V off. The measured values were interpolated or scaled from other doses, and the other elements and quantities are unchecked at this one. No measured shift was compared for Be. Measured with Mg alone, in other stacks: −0.2 V (Ritzenthaler et al., ICICDT 2015) and −0.5 V (Sato et al., VLSI Symposium 2008), both at unknown doses.", "limits": "There is no silicon channel, gate metal or fixed charge, and the layer was put at the interface by hand. The potentials have no explicit long-range electrostatics. PET-MAD's energies favour large dipoles more than r²SCAN's do, so it probably exaggerates differences between layers. The slab's free faces can set its gap. The melt's height is fixed by an assumed volume for each oxide, which the added thickness mostly repeats.", "note": "This is one small glass. Its step scatters from glass to glass by 0.6 to 1.2 V, depending on the layer, so only the mean of many is a prediction. A state's shares are as the DFT code divides it among the atoms, and another division would give other shares.", "zero_of_the_shifts": "The blank only adds HfO₂ to HfO₂, which should shift nothing, yet its vacuum step lies 0.41 ± 0.05 V from that of the stack with no layer, for an unknown cause. So the zero of these shifts is unsure by about that much, and those from the blank were mostly more negative than the measured ones. This layer's mean shift is negative from the blank and positive from the stack with no layer, so the calculation doesn't show which way it moves a threshold.", "threshold_shift_of_all_cells_V": {"mean": -0.399, "standard_error": 0.084, "cells": 128, "mean_from_the_stack_with_no_layer": 0.011}, "r2SCAN": {"vacuum_step_hafnia_less_silica_eV": -1.919, "slab_gap_eV": 3.21, "highest_filled_state_shares": {"O": 0.93, "Si": 0.0, "Hf": 0.0, "Mg": 0.06, "Be": 0.0}, "lowest_empty_state_shares": {"O": 0.39, "Si": 0.0, "Hf": 0.61, "Mg": 0.0, "Be": 0.0}, "threshold_shift_V": 0.45, "largest_force_left_eV_per_angstrom": 0.105, "dopants": {"Be": {"effective_coordination_number": 3.27, "oxygen_bond_angstrom": 1.584, "share_of_its_oxygens_on_Si": 0.39, "share_of_its_oxygens_on_Hf": 0.78}, "Mg": {"effective_coordination_number": 4.07, "oxygen_bond_angstrom": 2.048, "share_of_its_oxygens_on_Si": 0.44, "share_of_its_oxygens_on_Hf": 0.5}}, "Si_O_Si_bridges": 40, "oxygens_on_one_Si": 16, "O_O_bonds": 0}, "structure_from_the_learned_potentials": {"cell_angstrom": [10.5, 10.5, 29.0], "elements": "O O Si O O O O O O O Si O O O Si Si O O Si Si O O Si Si O O Si O Si Si O Si Si Si Si Si O Si Si O Si O Si O O O O O Si O O O O O O Si O O O O O O O Si O O Si O O O O O O Hf Hf Hf O O O Hf O O O O O Hf O O O Hf Hf Hf O O O Hf O O O O O Hf O O O O O O O Hf O O O O Hf O Hf O O Hf Hf O O O Hf O O O O O Hf O Hf Hf Hf Hf O Hf O O O Hf O Hf O O Mg O O Be Mg O Be Be Mg O Mg O O Mg Be Be O O Mg Be O O", "tags": "101000101101001011110110100000111000111111111010111100001000001000010111221122212111221111121222212112122121221211111212211122222221111211122221111111111111111111111111", "positions_angstrom": [[8.494, 8.745, 10.366], [10.096, 2.97, 6.393], [1.131, 9.87, 11.574], [10.276, 7.886, 8.516], [8.275, 9.634, 7.873], [0.673, 5.413, 7.634], [0.254, 4.132, 11.202], [6.567, 9.819, 5.728], [1.217, 6.265, 10.042], [0.537, 0.817, 12.042], [7.968, 6.648, 6.742], [6.931, 4.826, 14.163], [10.433, 0.871, 7.937], [6.603, 4.826, 8.734], [9.542, 2.143, 15.203], [10.237, 1.318, 6.383], [3.027, 5.547, 18.1], [0.263, 8.996, 14.972], [9.507, 1.337, 12.23], [1.574, 5.068, 11.084], [8.426, 7.992, 5.886], [3.71, 1.833, 11.466], [5.747, 4.32, 13.186], [3.906, 7.888, 8.292], [4.142, 7.056, 12.065], [9.047, 0.356, 5.758], [1.273, 0.52, 8.768], [5.052, 3.951, 6.912], [8.095, 9.594, 6.26], [8.754, 8.41, 8.824], [5.918, 4.548, 11.563], [5.153, 7.788, 11.022], [3.188, 2.578, 10.122], [2.573, 0.771, 6.228], [4.541, 2.48, 7.363], [5.128, 10.182, 6.393], [2.46, 9.458, 12.328], [0.937, 9.367, 16.378], [8.928, 8.908, 11.914], [5.557, 9.011, 11.995], [6.757, 5.256, 10.338], [3.047, 7.154, 14.357], [3.983, 1.946, 13.08], [2.78, 4.121, 10.487], [1.886, 5.73, 12.519], [2.347, 10.496, 7.664], [9.003, 2.267, 10.996], [4.578, 6.407, 8.143], [9.415, 3.735, 10.407], [9.333, 2.148, 13.595], [6.351, 6.821, 10.522], [8.302, 4.89, 10.69], [7.896, 7.128, 8.311], [5.435, 1.147, 7.075], [3.135, 2.264, 6.567], [9.962, 4.317, 7.355], [8.629, 10.46, 12.394], [4.354, 2.448, 8.969], [2.32, 7.533, 8.053], [6.473, 6.124, 6.385], [8.878, 5.3, 6.632], [1.109, 0.936, 5.548], [4.27, 8.366, 9.783], [0.96, 6.769, 8.528], [9.624, 3.639, 8.802], [4.681, 8.892, 7.278], [5.628, 5.337, 7.535], [1.862, 1.86, 9.491], [3.78, 10.468, 5.469], [0.065, 8.684, 11.989], [4.248, 0.47, 13.749], [1.136, 9.918, 9.941], [5.818, 5.674, 21.521], [7.072, 2.172, 23.102], [6.172, 2.267, 19.433], [3.531, 0.61, 17.912], [8.541, 5.676, 21.707], [5.818, 2.172, 21.52], [5.78, 0.423, 23.477], [3.447, 7.632, 18.185], [5.779, 7.429, 23.476], [4.688, 1.009, 16.447], [4.72, 7.194, 19.741], [2.785, 2.687, 13.796], [0.526, 3.924, 23.468], [9.657, 7.424, 21.995], [1.942, 3.876, 19.779], [9.84, 7.262, 19.882], [8.335, 8.033, 13.086], [4.055, 8.843, 13.326], [8.574, 0.64, 18.007], [7.074, 9.171, 23.102], [7.132, 0.441, 19.685], [3.293, 2.175, 21.716], [5.821, 9.169, 21.518], [9.655, 3.924, 21.994], [0.526, 0.424, 23.469], [7.18, 7.162, 19.192], [8.542, 9.173, 21.708], [4.582, 3.831, 19.465], [9.966, 6.232, 14.79], [4.405, 7.427, 22.006], [7.353, 7.862, 15.537], [8.222, 7.422, 23.525], [2.967, 3.924, 23.528], [7.592, 5.535, 17.445], [5.779, 3.926, 23.477], [9.855, 4.024, 19.929], [8.22, 3.924, 23.52], [1.817, 9.173, 23.102], [7.3, 2.163, 17.766], [0.525, 7.424, 23.469], [2.441, 2.418, 17.905], [2.014, 4.581, 15.603], [5.656, 5.476, 18.613], [10.325, 5.597, 17.943], [0.941, 2.068, 19.455], [0.568, 5.668, 21.512], [7.025, 4.243, 19.566], [1.819, 5.672, 23.101], [7.074, 5.674, 23.102], [1.909, 7.59, 19.552], [4.538, 1.055, 19.603], [4.39, 5.093, 13.794], [9.656, 0.425, 21.996], [3.29, 9.177, 21.716], [2.966, 0.425, 23.531], [3.291, 5.676, 21.715], [0.565, 2.172, 21.514], [8.222, 0.423, 23.523], [4.406, 0.425, 22.007], [9.827, 0.366, 19.85], [8.615, 5.497, 19.232], [0.537, 9.142, 19.442], [6.298, 9.048, 19.368], [4.407, 3.926, 22.005], [4.907, 7.041, 16.774], [3.77, 5.489, 15.72], [10.376, 1.831, 17.821], [0.567, 9.169, 21.514], [8.538, 2.173, 21.708], [1.819, 2.174, 23.1], [2.965, 7.424, 23.529], [1.117, 5.674, 19.449], [5.194, 4.472, 16.784], [8.951, 3.495, 15.822], [8.718, 9.288, 14.756], [4.582, 9.32, 18.301], [5.039, 9.138, 15.115], [3.321, 6.144, 13.045], [8.056, 7.536, 17.286], [7.565, 9.372, 17.808], [1.153, 1.735, 16.808], [5.836, 8.051, 15.829], [8.141, 6.44, 14.235], [5.403, 2.739, 13.343], [0.896, 7.199, 13.924], [1.765, 0.276, 16.567], [10.24, 9.334, 17.564], [7.112, 4.005, 16.189], [1.875, 3.231, 14.816], [3.135, 3.836, 18.731], [1.869, 0.173, 19.34], [2.057, 8.316, 16.919], [10.444, 4.891, 16.049], [4.79, 0.183, 15.206], [0.684, 2.369, 15.435], [8.93, 0.718, 15.8]]}, "structure_after_r2SCAN": {"cell_angstrom": [10.5, 10.5, 29.0], "elements": "O O Si O O O O O O O Si O O O Si Si O O Si Si O O Si Si O O Si O Si Si O Si Si Si Si Si O Si Si O Si O Si O O O O O Si O O O O O O Si O O O O O O O Si O O Si O O O O O O Hf Hf Hf O O O Hf O O O O O Hf O O O Hf Hf Hf O O O Hf O O O O O Hf O O O O O O O Hf O O O O Hf O Hf O O Hf Hf O O O Hf O O O O O Hf O Hf Hf Hf Hf O Hf O O O Hf O Hf O O Mg O O Be Mg O Be Be Mg O Mg O O Mg Be Be O O Mg Be O O", "tags": "101000101101001011110110100000111000111111111010111100001000001000010111221122212111221111121222212112122121221211111212211122222221111211122221111111111111111111111111", "positions_angstrom": [[8.419, 8.793, 10.325], [10.096, 2.97, 6.393], [1.055, 9.855, 11.547], [10.276, 7.886, 8.516], [8.275, 9.634, 7.873], [0.673, 5.413, 7.634], [0.208, 4.085, 11.205], [6.567, 9.819, 5.728], [1.174, 6.24, 10.036], [0.438, 0.791, 12.009], [7.968, 6.648, 6.742], [6.84, 4.828, 14.044], [10.433, 0.871, 7.937], [6.603, 4.826, 8.734], [9.396, 2.196, 14.998], [10.237, 1.318, 6.383], [2.87, 5.6, 17.824], [0.123, 9.032, 14.744], [9.404, 1.317, 12.128], [1.521, 5.032, 11.061], [8.426, 7.992, 5.886], [3.707, 1.785, 11.392], [5.657, 4.3, 13.09], [3.906, 7.888, 8.292], [4.099, 7.064, 12.017], [9.047, 0.356, 5.758], [1.273, 0.52, 8.768], [5.052, 3.951, 6.912], [8.095, 9.594, 6.26], [8.754, 8.41, 8.824], [5.823, 4.505, 11.472], [5.148, 7.786, 11.004], [3.17, 2.575, 10.09], [2.573, 0.771, 6.228], [4.541, 2.48, 7.363], [5.128, 10.182, 6.393], [2.367, 9.437, 12.324], [0.765, 9.456, 16.138], [8.858, 8.89, 11.857], [5.533, 9.01, 11.985], [6.734, 5.24, 10.326], [2.99, 7.152, 14.298], [3.939, 1.926, 12.998], [2.751, 4.107, 10.486], [1.829, 5.732, 12.478], [2.347, 10.496, 7.664], [8.944, 2.194, 10.849], [4.578, 6.407, 8.143], [9.372, 3.702, 10.388], [9.152, 2.241, 13.4], [6.352, 6.81, 10.542], [8.263, 4.849, 10.714], [7.896, 7.128, 8.311], [5.435, 1.147, 7.075], [3.135, 2.264, 6.567], [9.962, 4.317, 7.355], [8.556, 10.43, 12.385], [4.354, 2.448, 8.969], [2.32, 7.533, 8.053], [6.473, 6.124, 6.385], [8.878, 5.3, 6.632], [1.109, 0.936, 5.548], [4.278, 8.384, 9.772], [0.96, 6.769, 8.528], [9.624, 3.639, 8.802], [4.681, 8.892, 7.278], [5.628, 5.337, 7.535], [1.837, 1.871, 9.473], [3.78, 10.468, 5.469], [-0.01, 8.654, 11.919], [4.198, 0.456, 13.658], [1.123, 9.907, 9.924], [5.652, 5.704, 21.207], [6.907, 2.202, 22.789], [6.005, 2.312, 19.128], [3.374, 0.652, 17.647], [8.375, 5.706, 21.394], [5.653, 2.203, 21.207], [5.615, 0.453, 23.164], [3.318, 7.682, 17.939], [5.613, 7.459, 23.163], [4.632, 1.092, 16.279], [4.574, 7.263, 19.489], [2.707, 2.665, 13.65], [0.36, 3.955, 23.155], [9.491, 7.454, 21.682], [1.792, 3.926, 19.504], [9.708, 7.302, 19.56], [8.22, 7.985, 12.962], [3.995, 8.847, 13.271], [8.428, 0.668, 17.748], [6.909, 9.201, 22.789], [6.966, 0.49, 19.389], [3.127, 2.205, 21.403], [5.655, 9.199, 21.205], [9.49, 3.954, 21.681], [0.361, 0.454, 23.156], [7.044, 7.192, 18.953], [8.377, 9.203, 21.395], [4.408, 3.891, 19.262], [9.886, 6.263, 14.618], [4.239, 7.457, 21.693], [7.258, 7.84, 15.365], [8.056, 7.452, 23.212], [2.802, 3.954, 23.215], [7.468, 5.564, 17.211], [5.614, 3.957, 23.164], [9.707, 3.998, 19.617], [8.054, 3.954, 23.207], [1.652, 9.203, 22.788], [7.186, 2.231, 17.49], [0.36, 7.454, 23.156], [2.294, 2.471, 17.625], [1.89, 4.569, 15.401], [5.541, 5.536, 18.406], [10.211, 5.631, 17.674], [0.772, 2.143, 19.162], [0.403, 5.698, 21.199], [6.888, 4.256, 19.315], [1.653, 5.702, 22.787], [6.908, 5.704, 22.788], [1.808, 7.625, 19.34], [4.365, 1.096, 19.326], [4.295, 5.064, 13.672], [9.49, 0.455, 21.683], [3.125, 9.207, 21.403], [2.801, 0.455, 23.218], [3.126, 5.706, 21.401], [0.4, 2.202, 21.201], [8.056, 0.453, 23.21], [4.241, 0.455, 21.694], [9.672, 0.387, 19.553], [8.491, 5.493, 18.946], [0.441, 9.174, 19.135], [6.15, 9.081, 19.085], [4.241, 3.957, 21.692], [4.836, 7.018, 16.629], [3.644, 5.457, 15.585], [10.236, 1.868, 17.528], [0.402, 9.2, 21.201], [8.373, 2.204, 21.394], [1.654, 2.204, 22.787], [2.799, 7.454, 23.216], [1.003, 5.732, 19.166], [5.069, 4.442, 16.643], [8.842, 3.543, 15.645], [8.547, 9.328, 14.561], [4.431, 9.364, 18.025], [4.971, 9.153, 15.057], [3.263, 6.154, 12.972], [8.031, 7.577, 17.085], [7.411, 9.399, 17.538], [1.024, 1.793, 16.542], [5.769, 8.033, 15.712], [8.055, 6.407, 14.104], [5.346, 2.721, 13.299], [0.792, 7.223, 13.736], [1.629, 0.342, 16.277], [10.045, 9.438, 17.294], [6.984, 3.949, 16.041], [1.753, 3.244, 14.594], [2.991, 3.867, 18.482], [1.717, 0.23, 19.065], [1.84, 8.43, 16.815], [10.355, 4.893, 15.817], [4.763, 0.195, 15.09], [0.543, 2.396, 15.166], [8.776, 0.761, 15.556]]}, "run_times": ["melt and quench of 2 cells with the learned potential PET-MAD, 64 runs (168 atoms): 2,767 to 6,503 s each on 4 vCPUs (AMD EPYC, Intel Xeon).", "r²SCAN relaxation, 128 runs (168 atoms): 121 to 727 s each on 16 vCPUs (AMD EPYC, Intel Xeon).", "HSE06 single point, 4 runs (168 atoms): 395 to 955 s each on 16 vCPUs (AMD EPYC, Intel Xeon)."]}